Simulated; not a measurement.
{"formula": "Rb2NaOBr", "space_group": "P4/mmm", "property": "effective masses", "method": {"name": "r²SCAN+rVV10 without spin–orbit coupling or phonons, as the bare bands' conductivity masses, averaged over each edge's carriers at 300 K", "program": "The DFT code and BoltzTraP2 26.3.1"}, "notes": ["A carrier's mass is the harmonic mean over directions.", "The distance to the next band is the least at one k-point, among the states within 0.1 eV of the edge.", "Values are capped at 50 mₑ. A heavier mass is only rough, and the interpolation's noise can make it far too light.", "The remaining notes are on the crystal's structure and ground state.", "The gap in r²SCAN+rVV10 is typically 20 to 30% too narrow, by our tests."], "caution": "Some of these results are doubtful; see the notes after them.", "structure": {"cell": {"a": 5.598, "c": 4.406}, "sites": [["Rb", "2e", 0, 0.5, 0.5], ["Na", "1a", 0, 0, 0], ["O", "1b", 0, 0, 0.5], ["Br", "1c", 0.5, 0.5, 0]], "relaxed_in": "r²SCAN+rVV10", "starting_structure": "a calculated one from the Alexandria database"}, "values": {"electron_mass_mₑ": 0.38, "electron_density_of_states_mass_mₑ": 0.37, "effective_density_of_conduction_states_at_300_K_per_cm3": 5.7e+18, "conduction_bottom_at": "Γ", "distance_to_the_next_conduction_band_eV": 2.04, "hole_mass_mₑ": 1.7, "hole_masses_by_direction_mₑ": {"in the ab plane": 1.1, "along c": "over 50"}, "hole_density_of_states_mass_mₑ": 9.7, "effective_density_of_valence_states_at_300_K_per_cm3": 7.6e+20, "valence_top_at": "Z", "distance_to_the_next_valence_band_eV": 0.0}, "ground_state": {"method": "r²SCAN+rVV10", "program": "dft", "energy_above_hull_meV_per_atom": 61, "magnetic_order": "none"}, "notes_on_the_results": {"notes": ["Holes, whose edge lies at Z: 1.15 mₑ in the ab plane and 140 along c, with a harmonic mean of 1.72. Their density-of-states mass, with all bands and valleys, is 9.71 mₑ. Two bands meet at the edge, to within 5 meV.", "The gap of these bands, 1.34 eV, is well under HSE06's with spin–orbit coupling, 2.24, so their edges may be other states than the real ones, or have other shapes."], "on_the_method": {"known_error": "These bands' gap is far from HSE06's, which our tests don't cover, and a light band's mass can then be off by a factor of two or more."}}, "run_times": {"this_property": ["r²SCAN+rVV10 single point with band energies, 3 runs (5 atoms, 72 k-points): from 6 s (bands at 1 k-point) to 14 s (bands at 202 k-points) on 4 vCPUs (Intel Xeon), summing to 30 s.", "r²SCAN+rVV10 single point with band energies, 4 runs (5 atoms, 72 k-points): from 5 s (bands at 246 k-points) to 9 s (bands at 262 k-points) on 16 vCPUs (Intel Xeon), summing to 26 s.", "BoltzTraP2, band interpolation and Boltzmann transport (5 atoms, 4 bands, 726 irreducible k-points): 32 s on 4 vCPUs (AMD EPYC).", "Together these used 11 vCPU-minutes."]}}